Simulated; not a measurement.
{"formula": "Cs2Mo3O9(TeO3)", "space_group": "P6_3", "property": "spontaneous polarisation and its reversal", "method": {"name": "r²SCAN, by the Berry phase along a path from a relaxed non-polar structure, at 0 K", "program": "The DFT code, with our own scripts for that structure, the path, the branch and the barrier", "known_error": "No measurement tests this route's polarisation, but those of 22 ferroelectric phases were typically 28% from the measured ones in our tests."}, "notes": ["The polarisation by this route is the change from the reference, a non-polar structure halfway to the reversed crystal, on the one branch that the Berry phase follows over 7 points of a path from there to the crystal, which are interpolated and not relaxed. It is the charge that this route carries, and one that moves other atoms, or turns whole molecules, can give another size or the opposite sign.", "The reference was relaxed with its symmetry held, and is given with its own axes, origin and order of sites.", "The reference is the top of the path. Another route could be easier.", "The ideal field comes from the path's steepest slope of the energy against the polarisation, with the whole crystal turning over at once. Real crystals switch at far lower fields, by moving the walls between domains, if they don't break down first.", "The search went on to far references, which take a large shear, or a shift of over 1.2 Å for some atom or 0.56 Å as a root mean square.", "Of four far references that were found, DFT was given only the two that a learned potential, PET-OMat, chose after relaxing each itself. No value here is the potential's.", "References were sought only in the crystal's primitive cell. An antipolar order that needs a larger cell wasn't tried, and could lie far lower, even below the crystal.", "The values leave out spin–orbit coupling.", "The remaining notes are on the crystal's structure and ground state.", "In a wide-gap oxide of Ti, V, Nb, Ta, Mo or W, the gap in r²SCAN is typically 0 to 15% below the measured edge of absorption, by our tests."], "caution": "Some of these results are doubtful; see the notes after them.", "structure": {"cell": {"a": 7.426, "c": 12.295}, "sites": [["Cs", "2b", "1/3", "2/3", 0], ["Cs", "2b", "1/3", "2/3", 0.3637], ["Mo", "6c", 0.1349, 0.3388, 0.6636], ["Te", "2a", 0, 0, 0.4276], ["O", "6c", 0.0894, 0.5452, 0.6251], ["O", "6c", 0.1159, 0.8579, 0.4999], ["O", "6c", 0.1236, 0.8737, 0.1749], ["O", "6c", 0.1853, 0.796, 0.7991]], "relaxed_in": "r²SCAN", "starting_structure": "a measured one from the Crystallography Open Database"}, "values": {"spontaneous_polarisation_μC_per_cm2": null, "switching_barrier_upper_bound_meV_per_atom": 87.0, "polar_well_depth_upper_bound_meV_per_atom": 87.0, "ideal_switching_field_upper_bound_MV_per_cm": 23.9, "polarisation_by_this_route_μC_per_cm2": 57.0, "its_components_along_the_axes_μC_per_cm2": {"c": 57.0}, "quanta_between_branches_μC_per_cm2": {"c": 33.6}, "shifts_along_the_polarisation_Å": {"Cs1": 0.4, "Cs2": 0.39, "Mo": 0.17, "Te": 0.34, "O1": -0.3, "O2": 0.05, "O3": 0.31, "O4": -0.06}, "reference_band_gap_eV": 1.33, "reference_energy_above_the_crystal_meV_per_atom": 87.0, "reference_structure": {"space_group": "P6_3/m", "cell": {"a": 7.484, "c": 11.873}, "sites": [["Cs", "4f", "1/3", "2/3", 0.0675], ["Mo", "6h", 0.3248, 0.1229, 0.25], ["Te", "2b", 0, 0, 0], ["O", "6h", 0.1321, 0.8605, 0.25], ["O", "6h", 0.5461, 0.0972, 0.25], ["O", "12i", 0.1299, 0.2857, 0.5961]]}}, "ground_state": {"method": "r²SCAN", "program": "dft", "energy_above_hull_meV_per_atom": 0, "magnetic_order": "none"}, "notes_on_the_results": {"notes": ["The polarisation is given as this route's and not as the crystal's, since the route breaks covalent bonds of O and Te, and so doesn't show that a field could reverse the crystal.", "The shifts of the crystal's sites run from the reference to the crystal, and are measured from the mean of the O atoms. The largest shift in any direction is 0.67 Å, of O.", "The path has a gap at every point that was calculated.", "Another reference, in space group P6_3/mmc, lies 137 meV per atom above the crystal. Its unrelaxed path's barrier is 137 meV per atom. It gives the same polarisation.", "A far one, in space group P6_322, lies 592 meV per atom above the crystal. It gives no polarisation, since it has no gap, or one under 0.15 eV, in r²SCAN (whose gaps are usually too narrow)."]}, "run_times": {"this_property": ["r²SCAN relaxation, 9 runs (36 atoms): from 19 s (48 k-points, 5 steps) to 79 s (196 k-points, 2 steps) on 16 vCPUs (Intel Xeon), summing to 7.8 min.", "r²SCAN single point (36 atoms, 100 k-points): 16 s on 16 vCPUs (Intel Xeon).", "r²SCAN single point (36 atoms, 75 k-points): 47 s on 4 vCPUs (Intel Xeon).", "r²SCAN single point with band energies, 4 runs (36 atoms): from 13 s (75 k-points, bands at 3 k-points) to 30 s (75 k-points, bands at 48 k-points) on 16 vCPUs (Intel Xeon), summing to 79 s.", "r²SCAN single point with Berry-phase polarisation, 13 runs (36 atoms, 48 k-points): 45 to 58 s each on 4 vCPUs (Intel Xeon), summing to 11 min.", "The learned potential PET-OMat, screening of polarisation-switching paths (36 atoms, 4 paths): 95 s on 4 vCPUs (AMD EPYC).", "Together these used 3.4 vCPU-hours."]}}